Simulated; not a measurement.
{"formula": "ErZn2", "space_group": "Imma", "property": "phonon-limited electrical resistivity", "method": {"name": "Harmonic phonons and their coupling to the electrons by linear response in r²SCAN, without spin–orbit coupling, and then the Boltzmann equation, whose result our own script scales to the converged plasma energy", "program": "our DFT code", "known_error": "In our tests it gave 0.35 to 1.6 times the measured resistivities of 37 compounds, and typically 0.85 times, but no crystal in those tests has 4f moments."}, "notes": ["The mesh of phonons stands for a supercell 12 Å wide. The electrons' smearing of 0.4 eV, with which the phonons were calculated, can hide a weak charge-density wave. For the sums over the Fermi surface, the phonons and their coupling were interpolated onto a much denser mesh.", "The resistivity that is given without an axis is the inverse of the conductivity's mean over directions, the mean free path is a mean too, and the plasma energy a root mean square.", "The 4f moments of Er, which would scatter the carriers too, are left out.", "In our tests on 20 superconductors, λ in r²SCAN was typically 1.5 times the value inferred from experiment.", "The remaining notes are on the crystal's structure and ground state.", "Er is calculated as trivalent, with its 4f electrons held in the core, so their moment and levels are left out. Its PAW file is pslibrary's, regenerated with an added f projector that was set by agreement with VASP."], "caution": "Some of these results are doubtful; see the notes after them.", "structure": {"cell": {"a": 4.389, "b": 6.957, "c": 7.489}, "sites": [["Er", "4e", 0, 0.25, 0.0277], ["Zn", "8h", 0, 0.0415, 0.666]], "relaxed_in": "r²SCAN", "starting_structure": "a calculated one from the Materials Project"}, "values": {"resistivity_300K_microohm_cm": 28, "resistivity_by_axis_300K_microohm_cm": {"a": 22, "b": 30, "c": 36}, "resistivity_rise_300K_percent_per_K": 0.35, "resistivity_77K_microohm_cm": 5.5, "resistivity_of_8nm_wire_along_best_of_three_axes_300K_microohm_cm": 32, "current_weighted_mean_free_path_300K_nm": 5.8, "drude_lifetime_300K_fs": 9.1, "electronic_thermal_conductivity_by_wiedemann_franz_300K_W_per_m_K": 26, "plasma_energy_eV": 4.4, "plasma_energy_by_axis_eV": {"a": 5.0, "b": 4.2, "c": 3.8}, "root_mean_square_fermi_speed_1e6_m_per_s": 0.55, "states_of_both_spins_at_fermi_level_per_eV_per_atom": 0.47, "electron_phonon_coupling_lambda": 0.43, "transport_electron_phonon_coupling": 0.46, "phonon_energy_below_which_half_of_the_transport_coupling_lies_meV": 11, "phonon_energy_below_which_half_of_the_resistivity_at_77K_lies_meV": 10}, "ground_state": {"method": "r²SCAN", "program": "our DFT code", "energy_above_hull_meV_per_atom": 0, "magnetic_order_without_4f_moments": "none"}, "notes_on_the_results": {"notes": ["In μΩ cm, the resistivity is 1207 times the transport coupling, λ_tr, over the square of the plasma energy in eV, times 0.98 for how fully 300 K excites the phonons, and times 0.99 for the rest: the current favours the states that scatter least, and the bands change within kT of the Fermi level. The rise with temperature and the value at 77 K are by Ziman's formula, which at 77 K lay 10 to 80% above the full Boltzmann equation in our tests.", "The wire is a square one along a, the best of three directions at right angles, whose walls scatter every electron diffusely. Wires in other directions may differ: in our two tests on cubic metals, they gave up to 7% more in NiAl, and about twice as much in ReO₃.", "The mean free path isn't scaled to the converged plasma energy, and its convergence with the mesh for the Fermi surface wasn't checked. With an eighth of the points on the mesh for the Fermi surface, the resistivity comes out within 1%, and the wire's differs by under 1%. The full mesh's density of states is within 3% of the converged one. The phonons' own mesh wasn't refined. At q = (0, 0.5, 0.5) and q = (0.5, 0, 0.5) in the reciprocal axes of the cell that is given, where a distortion would double the primitive cell, the phonons are merely interpolated, so an instability there could be missed.", "The remaining notes are on the crystal's structure and ground state.", "Learned potentials relaxed some other structures of this formula and put them higher, and DFT didn't calculate them, so one may still be lower."]}, "run_times": {"this_property": ["Our DFT code, r²SCAN single point, 2 runs (6 atoms): 5 s (96 k-points) and 12 s (768 k-points) on 4 vCPUs (AMD EPYC).", "Our DFT code, r²SCAN relaxation (6 atoms, 360 k-points, 4 steps): 11 s on 4 vCPUs (AMD EPYC).", "Our DFT code, r²SCAN DFPT electron–phonon coupling with its ground state, Boltzmann resistivity and Eliashberg equations (6 atoms, 432 k-points, 16-point q-mesh, 8,192-point fine k- and q-mesh): 31 min on 60 vCPUs (Intel Xeon).", "Together these used 31 vCPU-hours."]}}